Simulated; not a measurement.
{"property": "how strain changes a hop's barrier", "host": "θ-Al2O3", "formula": "Al2O3", "defect": "an interstitial Mn", "symbol": "Mn_i", "method": "Plane-wave PAW DFT, in a supercell of 190 sites with one k-point away from Γ, Gaussian smearing of 0.01 eV and no symmetry, at 0 K and without vibrations, dispersion or spin–orbit coupling. The starts are the lowest form and the highest saddle of the lowest path for long-range travel that a search with elastic bands had found in r²SCAN, without strain and with an older build. r²SCAN relaxed the atoms to 0.005 eV/Å without strain, and to 0.01 at each strain of the series. The saddle, to twice those forces, came from a minimum-mode search that tested its curvature and order once but not its ends, and was mostly followed by relaxations across that mode and our own Newton steps along it. HSE06 and PBEsol each moved the atoms again, without strain. Each method has its own lattice and elastic constants, and its cutoff's middle is 570 eV in r²SCAN, 510 eV in HSE06 and 510 eV in PBEsol. Each relaxed cell was searched for lower electronic states, with an open shell's net spin held. A strained one starts from the unstrained structure and magnetic order, so another form may come lower under strain. Dipoles come from the stress less the perfect supercell's, averaged over the defect's own symmetry. Charged formation energies have Kumagai and Oba's correction, with r²SCAN's static permittivity and its slope in the strain. Their dipoles take the band edge's own slope, in place of the program's estimated offset. A barrier is a plain difference of energies.", "known_error": "This kind missed its check against measurements. The main methods missed five measured migration volumes, all small, by 93% of their mean size on average. Only one was in a host with a gap, germanium, where r²SCAN has the right sign but over twice the size. No saddle's anisotropy was checked. A migration volume can depend on the supercell's size, mostly in oxides and Ge. In r²SCAN a larger supercell changed 13 of 77 migration volumes by over 10% and 0.5 Å³, with a median of 19% among those. Ten of them were among the 32 in oxides, and two among the five in Ge.", "definitions": "Strain and stress are positive in tension. The conventional cell's a lies along x and its b in the plane of x and y, and tensors are listed as xx, yy, zz, yz, xz and xy. The elastic dipole is minus the formation energy's slope in the strain, with the atoms' chemical potentials fixed. The relaxation volume is that energy's slope in the pressure, where 1 Å³ is 6.24 meV/GPa. It's the crystal's change of volume at a fixed number of sites. An atom's listed neighbours are only its nearest, and may leave out bonds that are over about a tenth longer. A charged defect's values depend on where its electrons go, and have the Fermi level tied to the valence band's top unless they name the conduction band. Where a strain splits either edge, dipoles and slopes take its mean. The barrier is the saddle's energy over the lowest form's, which needn't lie beside it, and leaves out the defect's formation. The migration dipole is the saddle's less the mean over the lowest form's orientations, and a positive migration volume means that pressure raises the barrier. Under biaxial strain the crystal is a film on the named plane with a free face, and under uniaxial stress a bar along the named direction with free sides, both by linear elasticity.", "notes": ["This charge needn't be the stable one at a given Fermi level.", "The series changes the barrier by more than the margin at which the search met another form. No such rival was strained, so at the larger strains this needn't be the barrier to travel.", "Without strain, one such path runs only along one line, or any equivalent one, and the search found none as low that spreads further.", "All the methods share a supercell and k-point that needn't have the host's symmetry. Where an unpaired electron has nearly equal orbitals to choose from, that can pick one or turn the dipole.", "At a biaxial strain of -2% in r²SCAN, the lowest form may have changed its form, as an atom moved 0.51 Å and its energy is 33 meV lower than the stresses account for.", "At a biaxial strain of -2% in r²SCAN, the saddle may have changed its form, as an atom moved 0.45 Å."], "host_crystal": {"space_group": "C2/m", "a_b_c_Å": {"r²SCAN": [11.809, 2.91, 5.621], "HSE06": [11.802, 2.908, 5.615], "PBEsol": [11.814, 2.919, 5.635]}, "β_in_r²SCAN_degrees": 104.1, "volume_per_atom_Å3": {"r²SCAN": 9.37, "HSE06": 9.35, "PBEsol": 9.42}, "bulk_modulus_GPa": {"r²SCAN": 203, "HSE06": 203, "PBEsol": 190}, "elastic_constants_in_r²SCAN_GPa": {"C11": 298, "C12": 123, "C13": 147, "C15": -30, "C22": 428, "C23": 71, "C25": 16, "C33": 444, "C35": 17, "C44": 83, "C46": 23, "C55": 113, "C66": 133}, "band_gap_eV": {"r²SCAN": 5.57, "HSE06": 6.6, "PBEsol": 4.55}, "gap_under_pressure_meV_per_GPa": {"r²SCAN": 44.9, "HSE06": 45.4, "PBEsol": 44.9}}, "lowest_form": {"charge": 2, "net_spin_μB": 5, "structure_in_r²SCAN": {"point_group_within_0.04_Å": "m", "in_words": "One Mn lies between the sites, with 2 O at 1.87 to 1.88 Å, 2 O at 2.04 to 2.05 Å and 2 Al at 2.44 to 2.58 Å. One Al lies between the sites, with 4 O at 1.75 to 1.84 Å and 1 Al at 2.42 Å. A site of Al, which in the perfect crystal has 4 neighbours at a mean 1.76 Å, is empty, with 3 O at 1.77 to 1.88 Å and 1 O at 2.08 Å from its middle. The host's other largest moves are Al by 0.41 Å and Al by 0.32 Å. The largest moments, in μB, are 4.28 on Mn, 0.11 on O, 0.10 on O and 0.10 on O.", "nearest_atoms_Å": ["Al 1.25 0.01 -0.34", "Mn -1.31 -0.01 -0.05", "O 1.08 -1.43 0.65", "O 1.08 1.44 0.65", "O -0.12 0.01 -1.48", "O 3.08 0.01 -0.15", "O -1.44 0.00 1.83", "O -2.80 -1.41 -0.12", "O -2.80 1.40 -0.13", "Al 3.06 0.01 -1.95", "Al -3.34 0.00 1.30"]}, "Bader_charges_and_volumes_in_r²SCAN": "Mn +1.38 e and 10.1 Å³; Al +2.58 e and 3.1 Å³; the perfect host's Al +2.59 e and 3.3 Å³; the perfect host's O -1.73 e and 13.4 Å³", "elastic_dipole_eV": {"r²SCAN": [28.0, 6.7, 27.1, 0.0, -6.6, 0.0], "HSE06": [28.0, 6.1, 27.4, 0.0, -6.5, 0.0], "PBEsol": [24.4, 5.5, 25.7, 0.0, -5.4, 0.0]}, "relaxation_volume_Å3": {"r²SCAN": 16.5, "HSE06": 16.5, "PBEsol": 15.8}, "relaxation_volume_with_the_Fermi_level_at_the_conduction_band_Å3": {"r²SCAN": 30.9, "HSE06": 31.0, "PBEsol": 30.2}}, "saddle": {"charge": 2, "net_spin_μB": 5, "structure_in_r²SCAN": {"point_group_within_0.04_Å": "1", "in_words": "One Mn lies between the sites, with 5 O at 1.96 to 2.23 Å and 3 Al at 2.56 to 2.67 Å. One Al lies between the sites, with 4 O at 1.72 to 1.87 Å and 1 Al at 2.44 Å. A site of Al, which in the perfect crystal has 4 neighbours at a mean 1.76 Å, is empty, with 4 O at 1.67 to 2.00 Å from its middle. The host's other largest moves are Al by 0.76 Å, O by 0.32 Å and Al by 0.32 Å. The largest moments, in μB, are 4.35 on Mn and 0.11 on O.", "nearest_atoms_Å": ["Al 1.11 0.50 -0.44", "Mn -1.08 -0.81 0.13", "O 0.98 -1.00 0.57", "O 1.01 1.83 0.63", "O -0.32 0.30 -1.45", "O 2.96 0.33 -0.22", "O -1.49 0.32 1.68", "O -2.99 -1.14 -0.24", "O -1.33 -2.52 1.53", "Al 2.97 0.29 -2.01", "Al 0.69 -2.66 0.06", "Al -3.29 0.38 1.05", "O 2.75 -2.62 -0.19"]}, "Bader_charges_and_volumes_in_r²SCAN": "Mn +1.45 e and 8.9 Å³; Al +2.58 e and 3.1 Å³", "elastic_dipole_eV": {"r²SCAN": [28.0, 13.2, 23.8, 2.4, -3.6, -0.6], "HSE06": [28.0, 13.0, 23.6, 2.3, -3.3, -0.7], "PBEsol": [24.9, 11.5, 23.5, 2.1, -3.0, -0.7]}, "relaxation_volume_Å3": {"r²SCAN": 17.5, "HSE06": 17.4, "PBEsol": 17.1}, "relaxation_volume_with_the_Fermi_level_at_the_conduction_band_Å3": {"r²SCAN": 31.9, "HSE06": 32.0, "PBEsol": 31.5}}, "hop": {"largest_moves_between_its_ends": "Mn by (0.4, -1.5, 0.4) Å and Al by (1.1, -0.2, -0.7) Å", "barrier_eV": {"r²SCAN": 0.88, "HSE06": 0.76, "PBEsol": 0.9}, "migration_dipole_eV": {"r²SCAN": [0.0, 6.6, -3.2, 2.4, 3.0, -0.6], "HSE06": [0.1, 7.0, -3.9, 2.3, 3.2, -0.7], "PBEsol": [0.5, 6.0, -2.2, 2.1, 2.3, -0.7]}, "migration_volume_Å3": {"r²SCAN": 1.0, "HSE06": 1.0, "PBEsol": 1.4}, "slopes_of_the_barrier": {"meV_per_%_of_biaxial_strain": {"(0 0 1)": {"r²SCAN": -89, "HSE06": -96, "PBEsol": -82}}, "meV_per_%_of_strain_under_uniaxial_stress": {"[1 0 0]": {"r²SCAN": -4, "HSE06": -6, "PBEsol": -7}}}, "classical_rates_with_an_assumed_prefactor_of_1e13_per_s": {"at_400_°C": {"log10_of_hops_per_s": {"r²SCAN": 6.4, "HSE06": 7.3, "PBEsol": 6.2}, "factor_at_1_GPa_of_pressure": {"r²SCAN": 0.9, "HSE06": 0.9, "PBEsol": 0.86}, "range_of_the_methods_in_decades": 1.1}}}, "agreement_of_the_methods": "Each of the defect's volumes and slopes has 3 methods. Of the 6 that aren't close to zero, they agree on every sign, and their range is a median 4% of the largest size.", "series_in_r²SCAN": {"hydrostatic_pressure": {"volume_change_%": [-1.5, 0.0, 1.5], "pressure_GPa": [3.14, 0.0, -2.97], "lowest_form": {"mean_distance_from_Mn_to_its_4_nearest_O_Å": [1.956, 1.961, 1.967]}, "saddle": {"mean_distance_from_Mn_to_its_4_nearest_O_Å": [2.023, 2.031, 2.038]}, "barrier_eV": [0.9, 0.878, 0.861]}, "biaxial_strain_on_(0 0 1)": {"strain_%": [-2.0, -1.0, 0.0, 1.0, 2.0], "stress_GPa": [-8.51, -4.3, 0.0, 4.27, 8.45], "volume_change_per_unit_strain": 1.5, "lowest_form": {"mean_distance_from_Mn_to_its_4_nearest_O_Å": [1.995, 1.972, 1.961, 1.962, 1.969]}, "saddle": {"mean_distance_from_Mn_to_its_4_nearest_O_Å": [1.999, 2.016, 2.031, 2.047, 2.063]}, "barrier_eV": [1.155, 0.991, 0.878, 0.808, 0.761]}, "uniaxial_stress_along_[1 0 0]": {"strain_%": [-1.0, 0.0, 1.0], "stress_GPa": [-2.09, 0.0, 2.14], "volume_change_per_unit_strain": 0.45, "lowest_form": {"mean_distance_from_Mn_to_its_4_nearest_O_Å": [1.962, 1.961, 1.961]}, "saddle": {"mean_distance_from_Mn_to_its_4_nearest_O_Å": [2.025, 2.031, 2.038]}, "barrier_eV": [0.886, 0.878, 0.876]}}, "run_times": ["r²SCAN relaxation and search for lower states of the perfect supercell, in the DFT code (190 atoms): 121 s on 8 vCPUs (AMD EPYC).", "r²SCAN relaxation and search for lower states, in the DFT code, 2 runs (191 atoms): 307 to 347 s each on 8 vCPUs (AMD EPYC 9755).", "r²SCAN relaxations and searches for lower states under strain of the perfect supercell, in the DFT code, 3 runs (190 atoms): 175 to 450 s each on 8 vCPUs (AMD EPYC).", "r²SCAN relaxations and searches for lower states under strain, in the DFT code (191 atoms): 2,212 s on 8 vCPUs (AMD EPYC 9755).", "r²SCAN saddle search and search for lower states, in the DFT code (191 atoms): 1,347 s on 8 vCPUs (AMD EPYC 9755).", "r²SCAN saddle searches and searches for lower states under strain, in the DFT code (191 atoms): 3,086 s on 8 vCPUs (AMD EPYC 9755).", "HSE06 relaxation and search for lower states of the perfect supercell, in the DFT code (190 atoms): 25 s on one H200.", "HSE06 relaxation and search for lower states, in the DFT code (191 atoms): 27 s on one H100.", "HSE06 saddle search and search for lower states, in the DFT code (191 atoms): 37 s on one H100.", "PBEsol relaxation and search for lower states of the perfect supercell, in the DFT code (190 atoms): 55 s on 8 vCPUs (AMD EPYC).", "PBEsol relaxation and search for lower states, in the DFT code (191 atoms): 160 s on 8 vCPUs (AMD EPYC 9755).", "PBEsol saddle search and search for lower states, in the DFT code (191 atoms): 286 s on 8 vCPUs (AMD EPYC 9755)."]}